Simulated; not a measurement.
{"formula": "Y2Pt2O7", "space_group": "Fd-3m", "property": "lattice thermal conductivity", "of": {"temperature_K": 300}, "method": {"name": "the phonons' Boltzmann equation with three-phonon, four-phonon and isotope scattering, and wave-like tunnelling between branches, on forces from r²SCAN", "program": "The DFT code, phono3py 4.13 and FourPhonon 1.3, with our own scripts for the force constants", "known_error": "In our test of r²SCAN near 300 K on 44 crystals that are bonded in three dimensions, it lay typically 13% above single crystals' measured values and 50% above polycrystals', and one in ten was off by a factor of 2."}, "notes": ["The conductivity is a mean over directions, for the perfect lattice as it is at 0 K, whether or not that survives to this temperature.", "The force constants were fitted to the forces in 32 randomly displaced supercells, with Born charges found by perturbation theory with r²SCAN.", "The strongest bonds set the cubic forces' share, which says little of a loosely held atom.", "The carriers' medians are weighted by the heat that each mode carries, and that of the free path needn't be the product of the other two. These medians follow whichever modes still carry the heat, so more scattering can raise them.", "Branches are counted from the lowest at each wavevector.", "The phonons' mesh has 343 wavevectors, and a listed mode's share of the heat is that of all its equivalent wavevectors together. The modes nearest Γ also stand for the longer waves that the mesh misses, so their shares, and those of the lowest frequencies, depend on the mesh.", "Tunnelling between branches is in the conductivity, and is left out of the shares of the heat and of the medians.", "The crystal is taken as perfectly ordered, and any mixing of its elements on one kind of site, as in a solid solution, would usually lower the conductivity, and greatly if their masses differ widely.", "Wavevectors q are in the reciprocal axes of the conventional cell.", "The values leave out spin–orbit coupling.", "The remaining notes are on the crystal's structure and ground state.", "In our tests on compounds of Rh, Ir, Pd, Pt or Au with oxygen or a halogen, the gap in r²SCAN was typically 30 to 50% narrower than HSE06's, which may itself be too wide."], "values": {"conductivity_W_per_m_K": 21, "isotopically_pure_conductivity_W_per_m_K": 21, "conductivity_in_100_nm_grains_W_per_m_K": 8.0, "frequency_below_which_heat_is_carried_in_100_nm_grains_cm-1": {"50%": 88, "90%": 197}, "percent_of_heat_by_the_lowest_three_branches_in_100_nm_grains": 67, "lattice_thermal_diffusivity_mm2_per_s": 8.2, "isochoric_heat_capacity_MJ_per_m3_K": 2.58, "heat_carriers": {"median_free_path_nm": 190, "median_speed_km_per_s": 3.3, "median_lifetime_ps": 60, "percent_of_heat_capacity_that_carries_half_the_heat": 0.55}, "frequency_below_which_heat_is_carried_cm-1": {"50%": 54, "90%": 123}, "percent_of_heat_by_frequency_cm-1": {"0 to 40": 24, "40 to 60": 35, "60 to 80": 12, "80 to 100": 13, "100 to 120": 4, "120 to 140": 4, "140 to 160": 2, "160 to 180": 2, "over 180": 5}, "percent_of_heat_by_branch": {"1": 38, "2": 26, "3": 22, "4": 1, "5": 0, "6": 3, "7 to 66": 10}, "modes_that_carry_the_most_heat": [{"branch": 1, "at": "q = (1/7, 1/7, 1/7)", "equivalent_wavevectors": 8, "frequency_cm-1": 28, "speed_km_per_s": 3.4, "lifetime_ps": 270, "percent_of_heat": 9.8}, {"branch": 2, "at": "q = (1/7, 1/7, 1/7)", "equivalent_wavevectors": 8, "frequency_cm-1": 28, "speed_km_per_s": 3.4, "lifetime_ps": 270, "percent_of_heat": 9.8}, {"branch": 1, "at": "q = (2/7, 2/7, 0)", "equivalent_wavevectors": 12, "frequency_cm-1": 43, "speed_km_per_s": 3.2, "lifetime_ps": 210, "percent_of_heat": 7.9}, {"branch": 3, "at": "q = (1/7, 1/7, 1/7)", "equivalent_wavevectors": 8, "frequency_cm-1": 52, "speed_km_per_s": 6.3, "lifetime_ps": 62, "percent_of_heat": 7.8}, {"branch": 3, "at": "q = (2/7, 0, 0)", "equivalent_wavevectors": 6, "frequency_cm-1": 58, "speed_km_per_s": 6.0, "lifetime_ps": 64, "percent_of_heat": 5.3}, {"branch": 1, "at": "q = (3/7, 1/7, 1/7)", "equivalent_wavevectors": 24, "frequency_cm-1": 53, "speed_km_per_s": 3.3, "lifetime_ps": 62, "percent_of_heat": 4.6}, {"branch": 2, "at": "q = (3/7, 1/7, 1/7)", "equivalent_wavevectors": 24, "frequency_cm-1": 54, "speed_km_per_s": 3.3, "lifetime_ps": 48, "percent_of_heat": 3.6}, {"branch": 3, "at": "q = (3/7, 1/7, 1/7)", "equivalent_wavevectors": 24, "frequency_cm-1": 95, "speed_km_per_s": 5.6, "lifetime_ps": 16, "percent_of_heat": 3.4}], "heat_capacity_weighted_anharmonic_linewidth_percent_of_frequency": 1.3, "cubic_forces_at_classical_thermal_displacements_percent_of_harmonic": 12, "four_phonon_percent_of_heat_carrying_phonons_scattering": 3, "tunnelling_percent_of_conductivity": 2}, "structure": {"origin_choice": 2, "cell": {"a": 10.185}, "sites": [["Y", "16c", 0, 0, 0], ["Pt", "16d", 0.5, 0.5, 0.5], ["O", "8a", 0.125, 0.125, 0.125], ["O", "48f", 0.4102, 0.125, 0.125]], "relaxed_in": "r²SCAN", "starting_structure": "a calculated one from the Materials Project"}, "ground_state": {"method": "r²SCAN", "program": "dft", "energy_above_hull_meV_per_atom": 0, "magnetic_order": "none"}, "notes_on_the_results": {"notes": ["The conductivity would be 3% higher without four-phonon scattering, and unchanged in the relaxation-time approximation.", "Our own correction for the longest sound waves, which phono3py's mesh samples poorly, gives 19% of the conductivity.", "The grains' walls are taken to scatter every phonon. The conductivity in grains includes 0.51 W/(m K) of tunnelling, which was calculated again with the walls' scattering added to the modes' widths.", "By the fitted force constants, the lowest optical mode at Γ is 106 cm⁻¹, with 95% of its kinetic energy on Y; and the lowest mode of the waves that double the cell, at L, is 87 cm⁻¹, moving the atoms mostly across the wavevector, with 58% of its kinetic energy on Y, 29% on Pt and 13% on O. A mode can be low because its atoms are heavy, so these shares needn't show which atom is held most loosely.", "A separate calculation of its harmonic spectrum, by frozen waves, found no imaginary mode at its own wavevectors."]}, "run_times": {"this_property": ["Drawing of randomly displaced supercells: 2 s on 4 vCPUs (AMD EPYC).", "r²SCAN single point, 36 runs: from 15 s (66 atoms, 9 k-points) to 60 s (110 atoms, 12 k-points) on 16 vCPUs, summing to 19 min.", "r²SCAN DFPT permittivity and Born charges with their ground state (22 atoms, 4×4×4 k-mesh, further k-points of its own for the field's response): 12 s on 16 vCPUs (AMD EPYC).", "phono3py and FourPhonon, phonon Boltzmann transport with three-phonon scattering and randomly sampled four-phonon processes, after a fit of force constants to given forces (22 atoms, 343 three-phonon q-points): 71 s on 16 vCPUs (Intel Xeon).", "Together these used 5.3 vCPU-hours."]}}